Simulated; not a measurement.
{"reaction": "CoCp(chd) → CoCp + chd", "what": "Loss of chd from (1,3-cyclohexadiene)(cyclopentadienyl)cobalt as a neutral molecule, in the gas", "ligands": {"Cp": "cyclopentadienyl", "chd": "1,3-cyclohexadiene"}, "about": "Each species is calculated as one uncharged molecule in vacuum, in its lowest form found, whatever its form in a real solid, liquid or vapour. Molecules are chosen to fill series, and some have never been made.", "series": ["Loss of chd from MCp(chd) as a neutral molecule, in the gas", "Loss of L from CoCpL as a neutral molecule, in the gas", "Loss of chd from Co(chd)Z as a neutral molecule, in the gas"], "method": {"program": "The DFT code, in Gaussian basis sets, with all electrons and scalar relativity (X2C).", "structures": "Shapes, conformers and spins were searched with the learned potential OrbMol-v2. The lowest few of each spin were then relaxed in PBE0-D3(BJ), which also gave the harmonic vibrations. That used x2c-TZVPPall on C and H, and the energies' basis on other atoms.", "energies": "Single points on those structures, each with a search for lower electronic states, in x2c-TZVPPall (quadruple zeta from K on) with added diffuse functions, and with no counterpoise correction. Open shells are unrestricted, and so is a singlet where that lowers it. Each species has the spin that is lowest in ωB97M-V, which is the main method. ωB97M(2) is a double hybrid. Its second-order term can fail badly for a partly filled d shell, above all in the first row.", "CCSD(T)": "On restricted Hartree–Fock orbitals, in x2c-TZVPPall, plus MP2's change on going to x2c-QZVPPall with added diffuse functions. Hf to Hg instead have cc-pwCVTZ-PP and cc-pwCVQZ-PP, with core potentials. The valence is correlated, with any shells just under it, and the rest is frozen. It isn't extrapolated to a complete basis. Where CCSD(T)'s reference wasn't Hartree–Fock's lowest determinant, both runs of MP2 kept that reference, by maximum overlap. ", "thermal_terms": "An ideal gas at 1 bar, of rigid rotors with PBE0-D3(BJ)'s unscaled harmonic vibrations. The entropy of modes under about 100 cm⁻¹ is damped by Grimme's formula. Only one conformer counts, so entropies and free energies of floppy molecules are rough. All the methods share these terms, and the spin–orbit shift.", "charges_and_bond_orders": "Intrinsic charges and spin populations come from the DFT code's own form of intrinsic atomic orbitals, and bond orders are Wiberg–Mayer indices in similar orbitals.", "spin_orbit_coupling": "Only degenerate radicals' first-order lowering is counted, from their PBE0 orbitals, or for a free atom from the DFT code's built-in PBE atom."}, "check_against_measurements": "This reaction counts as unchecked, as the check had too few cases like it. On 25 measured binding enthalpies of neutral ligands (mostly CO on transition metals, and amines and ethers on group 13), ωB97M-V is off by a mean of 13 kJ/mol (12%), and misses the marks that were set beforehand.", "check_of_the_search": "Of 139 random reactions that were searched again, with 2.5 times the effort and other random starts, 0 of 263 species and 2 of 32 saddles came out over 4 kJ/mol lower. The largest fall in a barrier was 41 kJ/mol (13%). The reaction enthalpies moved by a mean of 0.1 kJ/mol (0.04%). That leaves out 1 whose repeat hadn't ended.", "doubts": ["Some of these results are doubtful; see the notes after them."], "products_less_reactants": {"enthalpy_at_298_K_kJ_per_mol": {"ωB97M-V": 217.3, "PBE0-D3(BJ)": 232.0, "r²SCAN-D4": 311.1, "ωB97M(2)": 423.9, "CCSD(T)": 314.3}, "agreement": "The 5 values agree on its sign. They span 207 kJ/mol, or 95% of ωB97M-V's.", "its_parts_kJ_per_mol": {"ωB97M-V electronic energy": 230.3, "spin–orbit shift": 0.0, "PBE0-D3(BJ) zero-point energy": -16.2, "heating to 298 K": 3.2}, "PBE0-D3(BJ)_entropy_at_298_K_J_per_mol_K": 191, "ωB97M-V_Gibbs_energy_at_1_bar_kJ_per_mol": {"298 K": 160, "500 K": 120, "700 K": 80}, "D3(BJ)_dispersion's_part_of_PBE0's_value_kJ_per_mol": 21.0}, "the_broken_bond_in_PBE0-D3(BJ)": {"ligand": "chd", "binds": "by 4 of its 4 possible donor atoms", "distances_Å": {"Co–C": [1.953, 1.953, 2.0, 2.0]}, "sum_of_those_bonds'_orders": 1.81, "ligand's_intrinsic_charge_e": -0.42, "ligand's_Bader_charge_e": -0.34, "electronic_energy_to_part_the_unrelaxed_fragments_kJ_per_mol": 424, "their_relaxation_afterwards_kJ_per_mol": {"the rest": -4, "the ligand": -173}}, "ceilings_on_the_rate": {"method": "A rough ceiling, as no path was searched: the equilibrium constant, times the rate at which the two products would rejoin if every collision of hard spheres 5 Å across did so, and at most kT/h. A barrier to rejoining, a change of spin or the need to line up makes the real rate lower, perhaps by powers of ten. It's the forward rate alone, in the high-pressure limit, so a small molecule at a reactor's pressure can be far slower, and a surface far faster. The rates aren't checked against measurements, and an error of 10 kJ/mol changes one 8-fold at 300 °C. The methods share their entropies, whose error can be tenfold too, and isn't in the spread.", "200 °C": {"log10_of_the_rate_per_s": {"ωB97M-V": -4.1, "PBE0-D3(BJ)": -5.7, "r²SCAN-D4": -14.4, "ωB97M(2)": -26.9, "CCSD(T)": -14.8}, "spread_across_methods_in_powers_of_ten": 22.8, "in_ωB97M-V": {"set_by": "the products' parting", "ΔH_kJ_per_mol": 217, "log10_of_the_prefactor_of_exp(−ΔH/RT)_per_s": 19.9}}, "300 °C": {"log10_of_the_rate_per_s": {"ωB97M-V": 0.1, "PBE0-D3(BJ)": -1.2, "r²SCAN-D4": -8.4, "ωB97M(2)": -18.7, "CCSD(T)": -8.7}, "spread_across_methods_in_powers_of_ten": 18.8, "in_ωB97M-V": {"set_by": "the products' parting", "ΔH_kJ_per_mol": 216, "log10_of_the_prefactor_of_exp(−ΔH/RT)_per_s": 19.8}}, "400 °C": {"log10_of_the_rate_per_s": {"ωB97M-V": 3.1, "PBE0-D3(BJ)": 1.9, "r²SCAN-D4": -4.2, "ωB97M(2)": -13.0, "CCSD(T)": -4.5}, "spread_across_methods_in_powers_of_ten": 16.0, "in_ωB97M-V": {"set_by": "the products' parting", "ΔH_kJ_per_mol": 215, "log10_of_the_prefactor_of_exp(−ΔH/RT)_per_s": 19.8}}}, "species": [{"species": "CoCp(chd)", "name": "(1,3-cyclohexadiene)(cyclopentadienyl)cobalt", "formula": "C11H13Co", "spin": "singlet", "spins_tried": ["singlet", "triplet"], "starts_relaxed": {"by the learned potential": 98, "by DFT, until clearly higher": 2}, "in_PBE0-D3(BJ)": {"bonds_to_the_centre": [{"ligand": "Cp", "count": 1, "binds": "by 5 of its 5 possible donor atoms", "distances_Å": {"Co–C": [2.034, 2.034, 2.054, 2.058, 2.098]}, "sum_of_those_bonds'_orders": 1.2, "ligand's_intrinsic_charge_e": -0.44}, {"ligand": "chd", "count": 1, "binds": "by 4 of its 4 possible donor atoms", "distances_Å": {"Co–C": [1.953, 1.953, 2.0, 2.0]}, "sum_of_those_bonds'_orders": 1.81, "ligand's_intrinsic_charge_e": -0.42}], "angles_degrees": {"Cp–Co–chd": [176]}, "centre's_charge_e": {"intrinsic": 0.85, "Bader": 0.66}, "dipole_moment_D": 0.43, "highest_filled_level_eV": -5.69, "orbital_gap_eV": 5.39, "zero_point_energy_kJ_per_mol": 552.2, "entropy_at_298_K_J_per_mol_K": 416, "strongest_harmonic_infrared_bands_[cm⁻¹,km/mol]": [[825, 35], [3009, 28], [3024, 120], [3086, 36], [3147, 40]], "atoms_Å": "Co 0.000 0.000 0.000; C -1.194 -1.406 0.914; C -1.645 -1.124 -0.411; C -0.598 -1.443 -1.303; C 0.502 -1.921 -0.528; C 0.119 -1.922 0.833; H -1.758 -1.243 1.819; H -2.607 -0.716 -0.678; H -0.615 -1.326 -2.375; H 1.463 -2.219 -0.917; H 0.741 -2.208 1.667; C -0.815 2.645 -0.814; C 0.360 2.284 -1.726; C 1.178 1.182 -1.102; C 1.513 1.203 0.278; C 0.425 1.540 1.124; C -0.786 1.788 0.427; H -0.788 3.706 -0.537; H -1.764 2.490 -1.332; H 0.000 1.953 -2.702; H 0.994 3.159 -1.916; H 1.895 0.703 -1.763; H 2.450 0.834 0.675; H 0.489 1.439 2.201; H -1.691 1.809 1.028"}}, {"species": "CoCp", "name": "(cyclopentadienyl)cobalt", "formula": "C5H5Co", "spin": "triplet", "⟨S²⟩_in_ωB97M-V": 2.016, "spins_tried": ["singlet", "triplet", "quintet"], "electronic_energies_of_other_low_spins_over_this_one_kJ_per_mol": {"quintet": {"ωB97M-V": 29.0, "PBE0-D3(BJ)": 12.0, "r²SCAN-D4": 13.9, "ωB97M(2)": 54.7}, "broken-symmetry singlet (a mixture of spins, with ⟨S²⟩ = 1.00 in ωB97M-V)": {"ωB97M-V": 55.7, "PBE0-D3(BJ)": 52.6, "r²SCAN-D4": 45.9, "ωB97M(2)": 42.3}}, "starts_relaxed": {"by the learned potential": 58, "by DFT, until clearly higher": 3}, "in_PBE0-D3(BJ)": {"bonds_to_the_centre": [{"ligand": "Cp", "count": 1, "binds": "by 5 of its 5 possible donor atoms", "distances_Å": {"Co–C": [2.081, 2.082, 2.082, 2.082, 2.082]}, "sum_of_those_bonds'_orders": 1.25, "ligand's_intrinsic_charge_e": -0.81}], "centre's_charge_e": {"intrinsic": 0.81, "Bader": 0.59}, "centre's_intrinsic_spin_population": 1.82, "dipole_moment_D": 2.8, "highest_filled_level_eV": -5.22, "orbital_gap_eV": 3.07, "zero_point_energy_kJ_per_mol": 214.0, "entropy_at_298_K_J_per_mol_K": 305, "strongest_harmonic_infrared_bands_[cm⁻¹,km/mol]": [[778, 19], [800, 128], [1012, 63], [1440, 6], [3249, 10]], "atoms_Å": "Co 0.000 0.000 0.000; C -0.441 -0.116 -2.031; C 0.966 0.022 -1.844; C 1.200 1.249 -1.155; C -0.062 1.869 -0.917; C -1.076 1.025 -1.458; H -0.935 -0.924 -2.549; H 1.723 -0.663 -2.194; H 2.166 1.655 -0.894; H -0.219 2.826 -0.444; H -2.135 1.233 -1.467"}}, {"species": "chd", "name": "1,3-cyclohexadiene", "formula": "C6H8", "smiles": "C1=CCCC=C1", "spin": "singlet"}], "notes_on_the_results": {"doubts": ["ωB97M-V's reaction energy is 97 kJ/mol below CCSD(T)'s 327 (both electronic), so the main value is unsure.", "The reaction energy by ωB97M(2) lies 113 kJ/mol outside the range of ωB97M-V, PBE0-D3(BJ) and r²SCAN-D4. Either side may be wrong, as where one determinant describes a species badly.", "CCSD(T) is unsure for CoCp(chd), whose T1 diagnostic is 0.042.", "The DFT code warned of CoCp in CCSD(T) (reference not lowest), so that method's value is less sure."]}, "run_times": ["search over shapes, conformers and spins, with the learned potential OrbMol-v2, 3 runs (11 to 25 atoms): 26 to 237 s each on 4 vCPUs (AMD EPYC).", "PBE0-D3(BJ) relaxations and vibrations, in the DFT code (25 atoms): 305 s on 16 vCPUs (AMD EPYC).", "single points in four functionals, with PBE0's charges and bond orders, in the DFT code (25 atoms): 470 s on 16 vCPUs (AMD EPYC).", "PBE0-D3(BJ) relaxations and vibrations, in the DFT code, 2 runs (11 to 14 atoms): 26 to 832 s each on 4 vCPUs (AMD EPYC).", "single points in four functionals, with PBE0's charges and bond orders, in the DFT code, 4 runs (11 to 14 atoms): 58 to 515 s each on 4 vCPUs (AMD EPYC).", "CCSD(T) in a triple-zeta basis, and MP2 in a quadruple-zeta one, in the DFT code (25 atoms): 48 s on one H200.", "CCSD(T) in a triple-zeta basis, and MP2 in a quadruple-zeta one, in the DFT code, 3 runs (11 to 14 atoms): 39 to 2,127 s each on 16 vCPUs (AMD EPYC, Intel Xeon).", "PBE0-D3(BJ) single points of the two unrelaxed fragments, in the DFT code (11 atoms): 37 s on 8 vCPUs (AMD EPYC)."]}